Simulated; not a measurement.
{"formula": "IrF4", "space_group": "P2_1/c", "property": "altermagnetism and spin splitting", "method": {"name": "r²SCAN+rVV10", "program": "dft", "known_error": "Its classing of a given order agreed with a second analysis for all 137 antiferromagnets in our tests, so it is as sure as the calculated order and structure."}, "notes": ["The values leave out spin–orbit coupling.", "The remaining notes are on the crystal's structure and ground state.", "Without a U, the gap in r²SCAN+rVV10 of a compound with moments on an open d shell can be several times too narrow.", "The magnetic orders were compared without spin–orbit coupling, which is strong on Ir, and can change which is lowest.", "r²SCAN+rVV10 can choose the wrong magnetic order, or give one to a crystal that really has none."], "caution": "The crystal's structure or ground state is in some doubt; see the notes after the results.", "values": {"is_altermagnet": false, "largest_spin_moment_within_a_sphere_μB": 0.44, "best_other_order_less_best_altermagnet_meV_per_magnetic_atom": -7.4}, "structure": {"cell": {"a": 5.265, "b": 4.879, "c": 5.326, "beta": 118.68}, "sites": [["Ir", "2a", 0, 0, 0], ["F", "4e", 0.1338, 0.1695, 0.3856], ["F", "4e", 0.3559, 0.6712, 0.5975]], "relaxed_in": "r²SCAN+rVV10", "starting_structure": "a calculated one from the Open Quantum Materials Database"}, "ground_state": {"method": "r²SCAN+rVV10", "program": "dft", "energy_above_hull_meV_per_atom": 32, "magnetic_order": "antiferromagnetic"}, "notes_on_the_results": {"notes": ["In the calculated order, spins are parallel out to 4.88 Å, and opposed in all of the Ir–Ir pairs at 5.23 Å and in all at 5.26 Å. The real crystal's pattern can be another.", "It isn't an altermagnet, since a translation takes one spin's atoms to the other's, which makes the two spins' bands the same at every k-point. Of the orders that were searched, the best altermagnet lies 7.4 meV per Ir higher. That compares the best order of each sort on the structure and k-points of the search's rougher runs, and so leaves out what each gains by relaxing.", "The remaining notes are on the crystal's structure and ground state.", "Another structure of this formula, one from the Materials Project in space group Fdd2, lies 32 meV per atom below the crystal."]}}